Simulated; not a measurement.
{"series": "Adatoms on two layers of pseudomorphic Cu on Co(0001)", "what_changes": "the adatom", "about": "These values are gathered from the members' own records, and the series may have further members that aren't given here. A pair of members is compared in the methods that have both. The methods disagree on it if two put it in opposite orders, each by more than any stated margin, and it's otherwise too close to tell if one is within that margin. Signs are counted likewise. A percentage is null where the mean size is within the margin. Agreement between methods doesn't show that they're right.", "quantities": [{"quantity": "barrier for hopping, in the easiest direction, in eV", "methods_and_checks": ["Plane-wave PAW in the DFT code. Sites and paths were searched on a learned potential that was corrected to each member's first method, and were converged in every semilocal one, while any hybrid's values are single points. A barrier for hopping is the highest saddle on the lowest route that was found from the adatom's lowest site to a copy of it, less that site's energy. On flat faces, mostly of metals, r²SCAN+rVV10's barriers have a median error of 26% against 87 measurements, which misses our mark of 20%. No strained, capped, alloyed or partly covered metal was among them."], "members": [{"member": "Co", "RPBE": 0.015, "r²SCAN+rVV10": 0.017}, {"member": "Cu", "RPBE": 0.029, "r²SCAN+rVV10": 0.041}, {"member": "Mo", "RPBE": 0.011, "r²SCAN+rVV10": 0.009}, {"member": "Ru", "RPBE": 0.051, "r²SCAN+rVV10": 0.03}], "agreement": {"margin": 0.02, "r²SCAN+rVV10 against RPBE": {"on_each_member's_sign": {"agree": 2, "disagree": 0, "too_close_to_tell": 2}, "on_each_pair's_order": {"agree": 1, "disagree": 0, "too_close_to_tell": 5}, "mean_difference": -0.00225, "mean_absolute_difference_as_percent_of_the_mean_size": 34.9, "mean_absolute_difference_in_changes_between_members_as_percent_of_their_mean_size": 76.9}}}, {"quantity": "adsorption energy, in eV", "methods_and_checks": ["Plane-wave PAW in the DFT code. Sites and paths were searched on a learned potential that was corrected to each member's first method, and were converged in every semilocal one, while any hybrid's values are single points. An adsorption energy is from the clean slab and the free atom, and is negative where the atom binds. Against 26 measured adsorption energies of metal atoms, nearly all on metals, r²SCAN+rVV10's median error is 26% (0.53 eV; always guessing the measured median gives 15%), and it binds too strongly in 21. That misses our mark of 10%."], "members": [{"member": "Co", "RPBE": -2.356, "r²SCAN+rVV10": -3.088}, {"member": "Cu", "RPBE": -2.286, "r²SCAN+rVV10": -3.131}, {"member": "Mo", "RPBE": -2.07, "r²SCAN+rVV10": -2.579}, {"member": "Ru", "RPBE": -2.865, "r²SCAN+rVV10": -3.519}], "agreement": {"margin": 0.02, "r²SCAN+rVV10 against RPBE": {"on_each_member's_sign": {"agree": 4, "disagree": 0}, "on_each_pair's_order": {"agree": 5, "disagree": 1}, "mean_difference": -0.685, "mean_absolute_difference_as_percent_of_the_mean_size": 28.6, "mean_absolute_difference_in_changes_between_members_as_percent_of_their_mean_size": 44.2}}}]}